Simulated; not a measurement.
{"formula": "LiGdUF8", "space_group": "I-4", "property": "magnetic ground state among collinear orders", "method": {"name": "r²SCAN+U (U = 1 eV on uranium)", "program": "dft", "known_error": "On oxides and halides of Ce and uranium we have tested it on only two measured magnets, which are too few to give its error."}, "notes": ["The moments are spins alone, and a site's is that within a sphere whose radius is about 0.4 of its atom's shortest bond.", "The values with spin–orbit coupling rest on a further run, with no atom moved and the spins started along c. All the others leave it out. A small change in an actinide's spin doesn't show that the coupling matters little.", "The moments on uranium are the spins alone, without the orbital moment, which opposes the spin and is usually as large or larger. The real moments on uranium, and their order, may be quite different, or they may vanish.", "In our tests on UO₂, CeO₂ and CeF₃, the gap in r²SCAN+U was about 1 to 3 eV too narrow (against the measured gaps in Chen and Kaltsoyannis, J. Phys. Chem. C 126, 11426, 2022; Lukens et al., Chemical Science, 2023; and Itoh et al., Journal of Luminescence, 2009).", "With spin–orbit coupling a gap in r²SCAN+U is usually too narrow, so it needn't be nearer the real one than the gap without."], "caution": "Some of these results are doubtful; see the notes after them.", "values": {"magnetic_order": "ferrimagnetic", "kind_of_order_is_decided_in_this_method": false, "net_moment_μB_per_formula_unit": 5.0, "magnetisation_T": 0.37, "site_moments_μB": {"Gd": 6.85, "U": -1.69}, "with_spin_orbit": {"sizes_of_spin_moments_μB": {"Gd": 6.82, "U": 1.59}, "net_spin_moment_μB_per_formula_unit": 5.08}, "without_it_on_the_same_k_points": {"sizes_of_spin_moments_μB": {"Gd": 6.85, "U": 1.69}, "net_spin_moment_μB_per_formula_unit": 5.0}}, "structure": {"cell": {"a": 5.327, "c": 10.954}, "sites": [["Li", "2a", 0, 0, 0], ["Gd", "2c", 0, 0.5, 0.25], ["U", "2b", 0, 0, 0.5], ["F", "8g", 0.1598, 0.2803, 0.0756], ["F", "8g", 0.173, 0.8006, 0.6637]], "relaxed_in": "r²SCAN+U (U = 1 eV on uranium)", "starting_structure": "a calculated one, made by putting other elements into a structure from the Materials Project or the Crystallography Open Database and relaxing it with the learned potential PET-OMat"}, "ground_state": {"method": "r²SCAN+U", "program": "dft", "energy_above_hull_meV_per_atom": 59}, "notes_on_the_results": {"notes": ["By their coarse meshes of k-points, the list's energies can be several meV off.", "The magnetic order is undecided, since the lowest states are too close to rank with confidence. One of them has opposed spins and no net moment, and the values are for another. Spins are opposed in all of the Gd–U pairs at 3.82 Å and in none of the Gd–Gd pairs at 5.33 Å.", "This is the lowest state found from eight collinear starts. The list's distances and energies, per Gd or U atom, are from rougher runs with fewer k-points, on the structure to which parallel spins first relaxed. The lowest of them had no final run. Some spins of a parallel start turned over by themselves, so there is no relaxed parallel state to compare with. The list leaves out further states, from 0.0 up.", "The state that parallel spins led to gains 71 meV per Gd or U atom by a distortion that changes the crystal's symmetry, to which an opposed order led. Much of that gain may come from another filling of the f orbitals, and not from the atoms' moves.", "A distortion to a lower symmetry strains the crystal by up to 0.6% and shifts atoms by up to 0.03 Å, which is averaged out in the structure that is given. Before that averaging, U has 8 F at 2.25 to 2.34 Å; Gd has 8 F at 2.23 to 2.41 Å.", "The electrons with a U may settle in several states, and this is the lowest that a search found in this cell. The orbitals with a U have less symmetry than the starting structure, and the atoms were free to follow."]}}